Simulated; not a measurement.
{"formula": "NiRh6Ir", "space_group": "C2/m", "property": "plasma frequency and Fermi velocity", "method": {"name": "r²SCAN", "program": "The DFT code and BoltzTraP2 26.3.1", "known_error": "In our tests on 28 metals, its plasma frequencies missed the measured ones by 13% in the median and were mostly too high, most of all in the magnets Fe and FeSn, at 1.7 and 2.6 times the measured."}, "notes": ["The sums over the Fermi surface are at 300 K, without spin–orbit coupling. The plasma frequency is Drude's, unscreened. All electrons are taken to have one mean free path λ, which isn't calculated. Correlations that make electrons heavier are left out.", "These are the figures of the magnetic order that is given, and can change much with that order.", "The remaining notes are on the crystal's structure and ground state.", "r²SCAN can give a metal moments that are too large, or that the real one lacks, and can choose the wrong order."], "caution": "Some of these results are doubtful; see the notes after them.", "values": {"plasma_frequency_eV": 4.45, "rms_fermi_velocity_1e5_m_per_s": 2.98, "resistivity_times_mean_free_path_1e-16_ohm_m2": 8.16, "lowest_plasma_frequency_eV": 4.34, "highest_plasma_frequency_eV": 4.62, "resistivity_times_mean_free_path_along_best_axis_1e-16_ohm_m2": 7.83, "resistivity_times_mean_free_path_along_worst_axis_1e-16_ohm_m2": 8.74}, "structure": {"cell": {"a": 8.442, "b": 3.777, "c": 7.559, "beta": 116.67}, "sites": [["Ni", "2a", 0, 0, 0], ["Rh", "4i", 0.2467, 0, 0.3712], ["Rh", "4i", 0.2528, 0, 0.8787], ["Rh", "4i", 0.4988, 0, 0.2495], ["Ir", "2c", 0, 0, 0.5]], "relaxed_in": "r²SCAN", "starting_structure": "a calculated one from the Alexandria database"}, "ground_state": {"method": "r²SCAN", "program": "dft", "energy_above_hull_meV_per_atom": 20, "magnetic_order": "antiferromagnetic", "kind_of_order_is_decided_in_this_method": false}, "notes_on_the_results": {"notes": ["The plasma frequency is 4.62 eV at 10° from a, 4.38 along b and 4.34 at 10° from the normal to the ab plane, with a root mean square of 4.45. On their own k-mesh, these sums have 1.15 states per eV and atom at the Fermi level.", "The resistivity times λ is 7.83 × 10⁻¹⁶ Ω m² at 9° from the normal to the bc plane, 7.97 along b and 8.74 at 9° from c, with a harmonic mean of 8.16.", "These figures aren't quite converged: between the two densest k-meshes that were used, the lowest, the middle and the highest plasma frequency differ by 0.16, 0.14 and 0.18 eV, and their root mean square by 4%.", "A check of the slopes at some points suggests that the interpolation makes the plasma frequency about 3% too low.", "The remaining notes are on the crystal's structure and ground state.", "The magnetic order is undecided, since the lowest states are too close to rank with confidence."]}, "run_times": {"this_property": ["r²SCAN single point with band energies, 97 runs (16 atoms, 507 k-points, spin-polarised): from 47 s (bands at 160 k-points) to 2.7 min (bands at 301 k-points) on 16 vCPUs, summing to 2.3 h.", "BoltzTraP2, band interpolation and Boltzmann transport, 4 runs (16 atoms, 36 bands): from 9 s (111 irreducible k-points) to 32 s (2,100 irreducible k-points) on 4 vCPUs (Intel Xeon), summing to 64 s.", "BoltzTraP2, band interpolation and Boltzmann transport, 2 runs (16 atoms, 36 bands): 2.1 min (5,670 irreducible k-points) and 16 min (16,550 irreducible k-points) on 32 vCPUs.", "Together these used 47 vCPU-hours."]}}